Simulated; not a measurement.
{"what": "One Xe atom of 6.8 eV hits bare Pt(111), at 30° from the normal, as an ion from a plasma would", "aimed_at": "point 19 of an evenly scattered sequence, travelling at 160° from the x axis", "series": "Other records change one of the energy, the projectile, the angle, the aim and the surface.", "method": "Born–Oppenheimer dynamics on r²SCAN forces from plane-wave PAW DFT in VASP, at a cutoff of 400 eV, with the PAW files Pt and Xe_GW, the Γ point, Gaussian smearing of 0.2 eV and no dipole correction. Our script moved the atoms by velocity Verlet, with a varying time step. The slab was relaxed in r²SCAN, to forces of 0.02 eV/Å, and starts at rest, with no thermal or zero-point motion. The Xe arrives as a neutral atom with 6.8 eV far from the surface, and stands for an ion that has been neutralised on its way in. The atoms at the slab's back are on weak springs, with friction and a mass of at least 16 daltons, so that they take up the shock as a deep solid would. Atoms over 5.5 Å to the side of the first contact have a weaker friction, which takes up what would have spread sideways, unless the projectile has touched them or they're off their sites. Spin-polarised states are tried as atoms come loose, but only for H and for those with two or more unpaired electrons when free, and not always for fast ones, which can be taken out from 1 Å beyond a bond's length. If a trial's state is lower, and the atom or group that gains the moment is loose, that gets the difference back as motion, having been pulled back by too high a state. Otherwise the difference is lost. Whatever comes clear of the slab is taken out of the cell, and its energy is corrected for the rest of its way by calculating it and the slab apart. The run ends 60 fs after the last atom had 1 eV or was on its way out, or at a limit of time or steps. It goes on for up to 510 fs after the hardest collision while a halogen, or a projectile heavier than He, is driven in and most of the energy is potential, since it may then rebound. If a bond has changed, an atom other than H is over 2 Å from its place, or the slab has gained or lost an atom, it's then relaxed with its back held, which is a sudden quench.", "surface": "The slab was cut from the bulk crystal, with 5 atomic layers. The lowest 2 are held at the bulk's places. For this impact it was repeated sideways, to 2.33 times the area. The cell is Pt₁₄₀, over 187 Å², and 9.0 Å thick. Here only 28 atoms count as its back, and the rest are free.", "known_errors": "This is one trajectory, and no yield or mean. The first collision changes smoothly with the aim and the energy, but what leaves and what damage stays can change wholly with a shift of a few tenths of an Å, as a real surface's vibrations would bring. The surface is undamaged, where one under a plasma is soon disordered. The electrons stay in their ground state, so an ion's neutralisation energy and any heating of the electrons are left out. The usual cells' sizes and frictions were tested with the learned potential NEP89 and a ZBL repulsion, on 780 impacts of Ar at 25 to 75 eV on 13 surfaces, against cells of about 800 to 1,500 atoms, which for the amorphous ones were wider but no deeper. The projectile's fate was the same in 97%, and the energy that it kept differed by a mean 0.4% of the impact's. Where either cell lost an atom off its top, both lost as many in about 70%. The counts of broken bonds differed by 28% of their mean. In r²SCAN this method passed our check against measured scattering and trapping of noble gases on Pt and W, which doesn't test damage or sputtering. For Xe of 4 to 14 eV on Pt(111), the 89 of 96 trajectories that left at the measured angles lost a mean 47% of their energy, against 53% measured at 800 K (Rettner, Barker and Bethune, Phys. Rev. Lett. 67, 2183 (1991), read off a later replot). Their mean error was 11% of the loss, and 34% of its larger changes, of which 94% had the right sign. That met the mark that we had set beforehand. Of He atoms of 8, 15 and 25 eV on W(100), in a narrower cell of 64 atoms with the c(2×2) reconstruction, 0 of 32, 4 of 32, 9 of 32 weren't reflected, which a thin slab and a short run overstate, against 1%, 6%, 20% measured (van Gorkum and Kornelsen, Radiat. Eff. 52, 25 (1980)). That met the mark that we had set beforehand.", "depths": "Depths count down from the host's top, which is the highest atom of its own elements in the slab at rest, outside any loose molecule, and are negative above that. Bonds are judged by distance.", "first_atoms_near_the_line_of_flight_in_r²SCAN": [{"atom": "Pt", "depth_Å": 0.0, "off_the_line_by_Å": 1.27, "bonded_to": "9 Pt", "its_shortest_bond_Å": 2.77, "Bader_charge_e": -0.05}, {"atom": "Pt", "depth_Å": 0.0, "off_the_line_by_Å": 1.59, "bonded_to": "9 Pt", "its_shortest_bond_Å": 2.77, "Bader_charge_e": -0.05}, {"atom": "Pt", "depth_Å": 0.0, "off_the_line_by_Å": 1.69, "bonded_to": "9 Pt", "its_shortest_bond_Å": 2.77, "Bader_charge_e": -0.05}, {"atom": "Pt", "depth_Å": 2.33, "off_the_line_by_Å": 0.87, "bonded_to": "12 Pt", "its_shortest_bond_Å": 2.78, "Bader_charge_e": 0.04}], "outcome_in_r²SCAN": "The Xe is reflected, and keeps 2.39 eV (35.2% of its energy). Nothing else leaves within 403 fs. No bond is left broken or new.", "the_trajectory_in_r²SCAN": {"fs": 403, "steps": 76, "the_projectile's_greatest_depth_Å": -1.7, "its_closest_approaches_Å": {"Pt": 2.16}, "what_came_clear": [{"what": "Xe", "through": "the top", "clear_after_fs": 343, "kinetic_energy_far_away_eV": 2.39, "degrees_from_the_normal": 42, "turned_by_degrees": 110, "cost_of_the_rest_of_its_way_when_taken_out_eV": 0.04}], "greatest_kinetic_energy_of_one_of_the_slab's_atoms_eV": {"Pt": {"in_the_trajectory": 1.93, "from_a_head-on_collision_of_two_free_atoms": 6.54}}, "where_the_energy_is_at_the_end_eV": {"the_motion_of_all_that_left": 2.39, "the_motion_of_all_that_stayed": 1.63, "potential_energy": 1.4, "taken_up_by_friction": 1.35, "lost_by_the_total's_error": 0.02}, "some_steps": {"columns": ["fs", "the projectile's depth, Å", "its kinetic energy, eV", "its nearest atom, Å", "the slab's kinetic energy, eV", "the potential energy, eV"], "rows": [[1.3, -4.32, 6.86, "Pt 4.46", 0.0, -0.06], [24.0, -3.69, 6.91, "Pt 3.89", 0.0, -0.11], [44.4, -3.13, 6.88, "Pt 3.42", 0.0, -0.08], [65.0, -2.57, 6.51, "Pt 2.83", 0.0, 0.28], [86.9, -2.03, 4.78, "Pt 2.30", 0.11, 1.9], [103.1, -1.76, 2.36, "Pt 2.16", 0.97, 3.49], [120.9, -1.7, 1.86, "Pt 2.40", 2.34, 2.56], [156.9, -1.96, 2.15, "Pt 2.59", 1.9, 2.74], [192.9, -2.43, 2.48, "Pt 3.03", 1.69, 2.6], [228.9, -2.95, 2.54, "Pt 3.48", 1.57, 2.57], [300.9, -3.99, 2.47, "Pt 4.37", 1.67, 2.05], [336.9, -4.5, 2.43, "Pt 4.74", 2.13, 1.42], [378.9, null, null, null, 2.14, 1.1]]}}, "the_hardest_collision": {"about": "The step with the greatest force on the projectile, before anything had left. Its potential energy counts from the slab at rest and the projectile far away, and is a single point in each method on r²SCAN's structures. ", "fs": 103.1, "depth_Å": -1.76, "nearest_atom": "Pt", "distance_Å": 2.16, "r²SCAN_force_eV_per_Å": 12.0, "the_projectile's_kinetic_energy_eV": 2.36, "potential_energy_eV": {"r²SCAN": 3.49, "r²SCAN+rVV10": 3.15, "PBEsol": 2.85, "RPBE": 4.36}, "the_methods'_spread": "1.51 eV, which is 22% of the impact's energy", "potential_energy_in_tests_eV": {"r²SCAN with a cutoff of 600 eV": 3.48}}, "starting_structure": {"about": "36 atoms at and beneath the first contact, relaxed in r²SCAN. All places are in Cartesian Å, with x and y from the aim, and z from the host's top. The line of flight crosses x = y = 0 at z = 2.00.", "cell": [[14.422, 2.776, 0.0], [-9.615, 11.102, 0.0], [0.0, 0.0, 23.0]], "atoms": ["Pt -0.60 -0.86 0.00", "Pt -0.60 1.91 0.00", "Pt 1.80 -2.25 0.00", "Pt -3.01 0.53 0.00", "Pt 4.20 1.91 0.00", "Pt -3.01 3.30 0.00", "Pt 1.80 -5.03 0.00", "Pt 4.21 -3.64 0.00", "Pt 1.80 0.53 0.00", "Pt -0.60 -3.64 0.00", "Pt 1.80 3.30 0.00", "Pt 4.21 -0.86 0.00", "Pt -3.01 -2.25 0.00", "Pt -0.60 4.69 0.00", "Pt -5.41 -0.86 0.00", "Pt 1.00 -0.86 -2.33", "Pt -1.40 0.53 -2.33", "Pt 1.00 1.92 -2.33", "Pt -1.40 -2.25 -2.33", "Pt 3.41 0.53 -2.33", "Pt 1.00 -3.64 -2.33", "Pt 3.40 -2.25 -2.33", "Pt -1.40 3.30 -2.33", "Pt -3.80 -0.86 -2.33", "Pt 3.41 3.30 -2.33", "Pt -3.81 1.91 -2.33", "Pt 1.00 4.69 -2.33", "Pt -1.40 -5.02 -2.33", "Pt 5.81 -0.86 -2.33", "Pt 0.20 0.53 -4.62", "Pt 0.20 -2.25 -4.62", "Pt 2.60 -0.86 -4.62", "Pt -2.20 -0.86 -4.62", "Pt 2.60 1.92 -4.62", "Pt -2.20 1.92 -4.62", "Pt 0.20 3.31 -4.62"]}, "run_times": ["r²SCAN relaxation in VASP (140 atoms): 4,048 s on 32 vCPUs (AMD EPYC).", "single points of a free atom or molecule in VASP, in several spin states (r²SCAN), 2 runs (1 atoms): 43 to 139 s each on 16 vCPUs (AMD EPYC).", "a leg of a r²SCAN trajectory in VASP, 2 runs (141 atoms): 1,641 to 12,976 s each on 32 vCPUs (AMD EPYC).", "single points in VASP (r²SCAN, r²SCAN+rVV10, PBEsol, RPBE), 2 runs (140 to 141 atoms): 1,139 to 1,794 s each on 32 vCPUs (AMD EPYC, Intel Xeon).", "single points of a free atom or molecule in VASP, in several spin states (r²SCAN, r²SCAN+rVV10, PBEsol, RPBE) (1 atoms): 111 s on 16 vCPUs (AMD EPYC).", "r²SCAN single point in VASP, with Bader's charges by critic2 (140 atoms): 1,088 s on 32 vCPUs (Intel Xeon).", "single point in VASP (r²SCAN), 2 runs (140 to 141 atoms): 1,710 to 2,607 s each on 32 vCPUs (AMD EPYC)."]}